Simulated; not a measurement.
{"formula": "Zr10MnBi5", "space_group": "I422", "property": "orbital make-up of the electronic states", "method": {"name": "r²SCAN, with Löwdin's projections of the states", "program": "our DFT code", "known_error": "In our tests on 61 crystals, our DFT code and VASP agreed within 0.05 eV on a centre and 1 point on a share nine times in ten, but another choice of orbitals often changes a share by 10 to 60% of itself, and typically moves a centre by 0.1 eV, or by 0.3 for an early metal's d and 0.7 for a metal's p."}, "notes": ["Our DFT code projects the states on free atoms' orbitals, made orthogonal by Löwdin's method, and our own script averages over energy, so counts and shares are approximate.", "A shell's centre is the mean energy of the middle 80% of its filled states, over all its element's atoms, and its marks are the means around their 10% and 90% points. Its count includes its share of the bonds, so a formally empty shell has one too.", "Energies are from the Fermi level, and states are counted down to −12 eV, or −17 for Zr 4d, Bi 6s and Bi 6p. A shell may have gaps between its marks, so its centre is a mean and needn't be a level. Weight in a distant band can pull a mark far out, and the centre too.", "Densities of states are of both spins, and are converged to about 5%, except beside narrow peaks and in dips. Those at the Fermi level are averaged over about 0.1 eV, so beside a steep edge they take in its tail.", "The rest of the states lies in shells that aren't named, such as most elements' outer s, or in no orbital, as between the atoms. Most metals' empty p shells aren't projected on, so their neighbours' counts and shares take in part of that weight.", "These states are calculated without spin–orbit coupling, which would split Bi 6p.", "The remaining notes are on the crystal's structure and ground state.", "r²SCAN can give a metal moments that are too large, or that the real one lacks, and can choose the wrong order."], "structure": {"cell": {"a": 11.385, "c": 5.659}, "sites": [["Zr", "4c", 0, 0.5, 0], ["Zr", "16k", 0.076, 0.2181, 0.2391], ["Mn", "2a", 0, 0, 0], ["Bi", "2b", 0, 0, 0.5], ["Bi", "8j", 0.1644, 0.6644, 0.25]], "relaxed_in": "r²SCAN", "starting_structure": "a calculated one, made by putting other elements into a structure from the Materials Project or the Crystallography Open Database and relaxing it with the learned potential PET-OMat"}, "values": {"filled_shells": {"Zr 4d": {"electrons_per_atom": 3.2, "centre_eV": -1.63, "lower_mark_eV": -4.8, "upper_mark_eV": -0.3}, "Mn 3d": {"electrons_per_atom": 5.5, "centre_eV": -2.95, "lower_mark_eV": -3.9, "upper_mark_eV": -1.0}, "Bi 6s": {"electrons_per_atom": 1.6, "centre_eV": -11.85, "lower_mark_eV": -12.3, "upper_mark_eV": -10.3}, "Bi 6p": {"electrons_per_atom": 3.6, "centre_eV": -3.64, "lower_mark_eV": -5.1, "upper_mark_eV": -2.1}}, "states_at_the_fermi_level_per_eV_per_atom": 0.71, "mean_states_per_eV_per_atom_in_ranges_from_the_fermi_level": {"−1.5 to 0 eV": 0.97, "−0.3 to 0 eV": 0.7, "0 to 0.3 eV": 0.7, "0 to 1.5 eV": 0.73}, "shares_at_the_fermi_level_percent": {"Zr 4d": 81, "Mn 3d": 6, "Bi 6p": 5, "Bi 6s": 1, "the rest": 9}, "states_at_the_fermi_level_per_eV_per_atom_of_its_element": {"Zr 4d": 0.92, "Mn 3d": 0.63, "Bi 6s": 0.012, "Bi 6p": 0.11}}, "ground_state": {"method": "r²SCAN", "program": "our DFT code", "energy_above_hull_meV_per_atom": 0, "magnetic_order": "antiferromagnetic"}, "notes_on_the_results": {"notes": ["Within 1.5 eV of the Fermi level the density of states, per eV and atom and averaged over about 0.1 eV, is highest (1.37) at −0.90 eV. It stays above half of that from −1.58 to −0.18 eV, which reaches beyond those 1.5 eV. Within 1.5 eV of the Fermi level it is lowest (0.61) at +0.90 eV."]}, "run_times": {"this_property": ["Our DFT code, r²SCAN single point with density of states (32 atoms, 63 k-points, 432-point k-mesh for the density of states, spin-polarised): 16 min on 16 vCPUs (AMD EPYC)."]}}